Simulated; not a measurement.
{"formula": "HfCo5", "space_group": "Cmmm", "property": "magnetocrystalline anisotropy and orbital moments", "method": {"name": "r²SCAN with spin–orbit coupling, in the projected form, by second variation, summed by tetrahedra", "program": "dft", "known_error": "On 20 ferromagnetic metals in our tests, given their measured structures and orders, it had the measured easy direction for 16 and the anisotropy constant within a factor of two for 10, but another order can reverse its sign. r²SCAN has no unique form for spins that can tilt. On 60 random magnets with small cells, in the DFT code but with smearing, older PAW data and coarser k-meshes, the spin–orbit part in its multicollinear form, which we trust less, differed from the projected form's by a median of 21%, and had the other sign for 6. In the projected form, second variation came within 10% of self-consistent runs for 56 of the 58 of those that had both."}, "notes": ["The anisotropy field is 2K/M, the magnetic hardness is √(K/μ₀M²), and the bound on the energy product is for a coercivity as large as that field.", "With so heavy an element, second variation can be a third off a self-consistent result.", "The anisotropy is for 0 K, and includes the dipolar energy. We haven't tested the orbital moments against measurements.", "An element's sites are numbered as they come in the structure.", "The remaining notes are on the crystal's structure and ground state.", "r²SCAN puts the magnetic metals Cr, Fe and Co too low in energy beside many of their compounds, so one that has been made can seem unstable, most of all where that element is among its competing phases.", "r²SCAN can give a metal moments that are too large, or that the real one lacks, and can choose the wrong order."], "caution": "The crystal's structure or ground state is in some doubt; see the notes after the results.", "values": {"anisotropy_constant_MJ_per_m3": 0.48, "anisotropy_energy_meV_per_magnetic_atom": 0.044, "easy_axis": "a", "hard_axis": "b", "direction_is_clear_of_the_k_point_error": true, "anisotropy_field_T": 1.1, "magnetic_hardness_parameter": 0.7, "bound_on_the_energy_product_kJ_per_m3": 244, "spin_magnetisation_T": 1.11, "orbital_moments_μB": {"spins along a": {"Hf": -0.025, "Co1": 0.061, "Co2": 0.076, "Co3": 0.074}, "spins along c": {"Hf": -0.026, "Co1": 0.052, "Co2": 0.076, "Co3": 0.07}}}, "structure": {"cell": {"a": 3.586, "b": 11.132, "c": 3.672}, "sites": [["Hf", "2a", 0, 0, 0], ["Co", "2c", 0.5, 0, 0.5], ["Co", "4i", 0, 0.3206, 0], ["Co", "4j", 0, 0.1784, 0.5]], "relaxed_in": "r²SCAN", "starting_structure": "a calculated one from the Alexandria database"}, "ground_state": {"method": "r²SCAN", "program": "dft", "energy_above_hull_meV_per_atom": 116, "magnetic_order": "ferromagnetic"}, "notes_on_the_results": {"notes": ["Spin–orbit coupling is added to the collinear state by second variation. In r²SCAN the spin moments within atomic spheres are Hf −0.28, Co1 1.22, Co2 1.80, Co3 1.68 μB.", "The easiest direction is a. Spins along c cost 0.044 meV per magnetic atom more, and along b, the hardest, 0.105. The barrier between the first two is K = 0.48 MJ/m³, to within about 0.03 from the k-points and how they are summed.", "In meV per magnetic atom, the energy along c less that along a is made of +0.0382 from spin–orbit coupling in second variation with smearing, +0.0051 from removing the smearing and +0.0006 from the dipolar fields between the atoms (without a sample's shape). Half the change in each element's spin–orbit energy is Hf +0.0028, Co +0.0269. That splits what two elements cause together equally between them, and would add up to the first part if second order were exact.", "Orbital moments are means over a site's atoms, projected on orthogonalised (Löwdin) atomic orbitals, in second variation, and positive where parallel to the atom's spin.", "The dipolar part is summed over the spin density of the run without spin–orbit coupling. It leaves out each atom's field on itself, taking an atom to be all the points that lie nearest to it.", "In its projected form, r²SCAN sees the spin density only along the direction that is being tested, so a tilt of the spins away from that direction has no exchange field.", "The finest k-mesh has 4,608 points. The directions' energies are summed on it by tetrahedra, which have no smearing but converge more slowly with the k-mesh. The density, the spin and orbital moments and the elements' shares have a Gaussian smearing of 0.1 eV. The PAW data and the cutoff, of 561 eV, are the defaults of the DFT code.", "The remaining notes are on the crystal's structure and ground state.", "Another structure of this formula, one built by analogy in space group F-43m, lies 71 meV per atom below the crystal."]}, "run_times": {"this_property": ["r²SCAN single point (6 atoms, 576 k-points, spin-polarised): 63 s on 4 vCPUs (Intel Xeon).", "NumPy and SciPy, dipolar sum over the spin density: 7 s on 4 vCPUs (Intel Xeon).", "r²SCAN single point with force-theorem magnetic anisotropy, continued from the converged state (6 atoms, 576 k-points, 4,608-point k-mesh for the non-self-consistent bands, spin-polarised): 8.0 min on 4 vCPUs (Intel Xeon).", "Together these used 37 vCPU-minutes."]}}